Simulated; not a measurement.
{"property": "core-level binding energies and their shifts (XPS)", "surface": "hydroxylated monoclinic ZrO₂(-111), with 2.3 terminal OH, 2.3 bridging OH and 2.3 H₂O per nm²", "species": "What this step leaves on the surface.", "step": "First ligand exchange, on hydroxylated monoclinic ZrO₂(-111), with 2.3 terminal OH, 2.3 bridging OH and 2.3 H₂O per nm²: GaMe₃ binds at O–H and loses Me as CH₄", "equation": "O–H* + GaMe₃ → O–GaMe₂* + CH₄", "notation": "A star marks what is bound to the surface. Me is methyl.", "molecules": ["GaMe₃, trimethylgallium (TMGa)", "CH₄, methane"], "structure_from": "r²SCAN+rVV10 in our DFT code relaxed it, after a search with a learned potential. In that functional the step's energy is -2.05 eV, where a negative one is downhill. That doesn't show that the step occurs, and the product may have lower forms.", "series": ["Core levels after a step on several surfaces: GaMe₃ binds at X–H and loses Me as CH₄, changing the surface", "Core levels after a step on hydroxylated monoclinic ZrO₂(-111), with 2.3 terminal OH, 2.3 bridging OH and 2.3 H₂O per nm²: MMe₃ binds at O–H and loses Me as CH₄, changing the central atom M"], "slab": "The slab was cut from the bulk crystal, with 3 trilayers, of which the lowest is held. Water was partly split on it, at places that were sought with the learned potential PET-MAD and ranked in r²SCAN+rVV10. Its back has the same ending, which is held too. Here its cell has 84 O, 36 Zr, 29 H, Ga and 2 C in all, on 1.33 nm², which makes 0.75 of the added species per nm².", "definition": "A binding energy is the energy that takes one electron out of that atom's core shell, with the other electrons relaxed and the nuclei held, as in the main line of an X-ray photoelectron spectrum (XPS). It counts from the clean face's vacuum level, with the substrate's own lines held where they are on the clean face, as spectra are aligned in practice. A measured spectrum counts from the sample's Fermi level, and so lies several eV lower, so it's the distances between the lines here, the substrate's included, that compare with one. A shift is this line less the other, so that a positive one is a higher binding energy. Its initial-state part is the change in the depth of the shell's Kohn–Sham level without a hole, and its final-state part is the rest, which is negative where the hole is better screened. Satellites, multiplets and vibrations are left out.", "method": "Plane-wave PAW DFT in VASP 6.6.1, in r²SCAN, HSE06 and PBEsol, all on that one structure, with a cutoff of 450 eV, real-space projectors, Gaussian smearing of 0.05 eV, the Γ point, and the Coulomb kernel cut off across the vacuum. The PAW files are O, Zr_sv, H, Ga_d and C. Each energy is the difference of two self-consistent total energies, with and without the hole (ΔSCF). The hole is spherical and has no spin, and the rest of the core is frozen. The runs have no spin. The electron leaves the slab. Our own classical correction turns the thin slab, with a hole in every cell, into a thick solid with one hole. It treats the hole as a charge in a layered dielectric (after Komsa and Pasquarello, Phys. Rev. Lett. 110, 095505, 2013), whose permittivity is the slab's own answer to a field in r²SCAN. With a hole the bands' fillings are held, with few or no empty bands, so VASP's warnings of too few bands and of their order are expected. The energy is minimised until a step gains under 3 meV, or for at most 16 steps (twice, if those still gain over 30), in PBEsol from the ground state's orbitals, and then in each other functional from the last one's. That aims at the state which grows out of the ground state, though where the hole pulls an empty level down, electrons can drift into it. Charges are Bader's, from critic2, and count the hole's own. They're only a rough guide to a shift, since a hole makes its atom's basin swell, and the border between two atoms of one element moves easily. So a species' gain of Bader electrons overstates what the hole draws from the slab, most of all where its atom is bonded to the surface. A bond here is a distance within about 0.4 Å of the sum of two covalent radii.", "scale": "The calculation gives only differences, so each functional is made to match one measured line of each element, which no shift depends on: Ga 2p3/2 at 1116.4 eV from the Fermi level in gallium (as given by the X-Ray Data Booklet), with HSE06 made to match r²SCAN on GaMe3 gas instead; C 1s at 290.84 eV in CH4 gas (as given by Wang and Chong, 2025); O 1s at 539.9 eV in H2O gas (as given by Ozaki et al., 2016); Zr 3d5/2 at 178.8 eV from the Fermi level in zirconium (as given by the X-Ray Data Booklet), with HSE06 made to match r²SCAN on ZrCl4 gas instead. ", "known_errors": "Our lab check was on OH, water and small molecules on oxides, half of them on TiO₂. r²SCAN missed 14 measured shifts between two lines of one element in one sample by 0.30 eV on average, or 11% of their mean size (HSE06 by 0.31 eV and PBEsol by 0.29 eV), and by 1.1 at most, and had the right sign in 14 of the 14 of 0.2 eV or more. It missed 4 distances between lines of unlike elements by 0.34 eV on average, or 0.16% (HSE06 by 0.26 eV and PBEsol by 0.53 eV), and by 0.5 at most. That met our own marks. It had no case like this one, with such a species on this sort of substrate, so these values' errors may be larger. The scale of Ga and Zr is set in a metallic crystal, and carries over to other materials less well. On such scales r²SCAN's binding energies of gases were off from measurements by -0.1 to +0.1 eV for Sn, -1.2 to -0.3 eV for Ti, -1.1 to -0.3 eV for Cr, +0.3 to +0.4 eV for Fe and +0.2 to +0.9 eV for Co (at most 0.3%), and no other element was tested. A distance between such a line and another element's has that error too, and shifts between like compounds should be surer. On the molecules by which we chose the PAW files, r²SCAN's shifts differed on average from those of all-electron PySCF, whose whole core relaxes, by 0.04 eV for Ga (2%; 4 molecules; 0.29 eV in the final-state part alone), 0.05 eV for C (1%; 10 molecules; 0.03 eV in the final-state part alone), 0.03 eV for O (2%; 8 molecules; 0.05 eV in the final-state part alone) and 0.05 eV for Zr (2%; 4 molecules; 0.05 eV in the final-state part alone). In tests on a few insulators and semiconductors, a line moved by 0.03 eV on average and 0.16 at most with the holes twice as far apart, at the same coverage (21 holes, in PBEsol); by 0.03 eV on average and 0.10 at most with a thicker slab (9 holes, in PBEsol); by 0.01 eV on average and 0.08 at most with a finer k-mesh (15 holes, in PBEsol); by 0.03 eV on average and 0.13 at most with a cutoff of 600 eV and exact projectors (9 holes, in r²SCAN). Between our thin slabs of one compound, the distance of the substrate's own lines from each other varies by up to about 0.4 eV (0.7 in SrTiO₃). No shift of a surface species from a free molecule was checked against measurements, and such a one also has the error of the face's vacuum level. The lines are for this coverage, and include the field of the species in the other cells. In three PBEsol tests outside metals, a quarter of the coverage moved a line by 0.14 to 0.37 eV, or 14 to 27% of the species' change to the vacuum level. A line also depends on its structure: bonds 0.02 Å shorter moved one molecule's Hf 4f by 0.22 eV.", "doubts_on_the_structure": ["Each line's atom is described by its bonds in the structure that was used."], "substrate": {"about": "Its own lines are of a hole on one atom near the clean slab's middle, which is only 5 Å under its outermost atoms, moved by their initial-state shifts to the mean of that element's atoms there.", "binding_energy_eV": {"Zr 3d5/2": {"r²SCAN": 186.2, "HSE06": 186.24, "PBEsol": 185.86}, "O 1s": {"r²SCAN": 534.5, "HSE06": 534.5, "PBEsol": 534.66}}, "standard_deviation_of_those_atoms'_levels_in_r²SCAN_eV": {"Zr": 0.04, "O": 0.23}, "electronic_permittivity_in_the_slab's_middle_in_r²SCAN": 4.8, "change_of_the_vacuum_level_from_the_clean_face's_in_r²SCAN_eV": 0.13}, "lines": [{"line": "Ga 2p3/2", "atom": "Ga1", "which_is": "Ga in C2H6Ga, bonded to 2 C, and to 2 O of the surface", "atoms_like_it_with_itself": 1, "bond_lengths_ang": {"C": [1.95, 1.96], "surface O": [1.93, 1.99]}, "height_over_the_clean_face's_outermost_heavy_atom_ang": 1.1, "binding_energy_eV": {"r²SCAN": 1121.7, "HSE06": 1121.76, "PBEsol": 1121.56}, "shifts": [{"from": "free GaMe3's Ga bonded to 3 C", "eV": {"r²SCAN": -1.46, "HSE06": -1.4, "PBEsol": -1.51}, "initial-state_part_in_r²SCAN_eV": -0.53, "final-state_part_in_r²SCAN_eV": -0.93}], "in_r²SCAN": {"bader_charge_without_and_with_the_hole_e": [1.5, 1.82], "species'_gain_of_bader_electrons_with_the_hole": 0.23, "correction_for_the_hole's_images_already_included_eV": 2.8}}, {"line": "C 1s", "atom": "C2", "which_is": "C in C2H6Ga, bonded to 3 H and Ga", "atoms_like_it_with_itself": 2, "bond_lengths_ang": {"H": [1.09, 1.09, 1.09], "Ga": [1.95]}, "height_over_the_clean_face's_outermost_heavy_atom_ang": 1.6, "binding_energy_eV": {"r²SCAN": 288.25, "HSE06": 288.29, "PBEsol": 288.31}, "shifts": [{"from": "free GaMe3's C bonded to 3 H and Ga", "eV": {"r²SCAN": -1.32, "HSE06": -1.3, "PBEsol": -1.37}, "initial-state_part_in_r²SCAN_eV": -0.3, "final-state_part_in_r²SCAN_eV": -1.02}], "in_r²SCAN": {"bader_charge_without_and_with_the_hole_e": [-0.35, -1.2], "species'_gain_of_bader_electrons_with_the_hole": 0.12, "range_of_the_like_atoms'_initial-state_shifts_from_this_one_eV": [0.0, 0.23], "correction_for_the_hole's_images_already_included_eV": 2.87}}, {"line": "O 1s", "atom": "O3", "which_is": "surface O bonded to H and Zr, and to Ga of the species", "atoms_like_it_with_itself": 2, "bond_lengths_ang": {"H": [0.97], "Zr": [2.2], "species Ga": [1.93]}, "height_over_the_clean_face's_outermost_heavy_atom_ang": 0.0, "binding_energy_eV": {"r²SCAN": 536.26, "HSE06": 536.26, "PBEsol": 536.26}, "shifts": [{"from": "the substrate's own line", "eV": {"r²SCAN": 1.76, "HSE06": 1.76, "PBEsol": 1.61}, "initial-state_part_in_r²SCAN_eV": 0.46, "final-state_part_in_r²SCAN_eV": 1.3}], "in_r²SCAN": {"bader_charge_without_and_with_the_hole_e": [-1.32, null], "range_of_the_like_atoms'_initial-state_shifts_from_this_one_eV": [0.0, 0.3], "correction_for_the_hole's_images_already_included_eV": 2.62}}], "agreement_of_the_functionals": {"shifts_whose_sign_they_agree_on": 3, "shifts_whose_sign_they_disagree_on": 0, "their_mean_span": "0.11 eV, or 7% of the shifts' mean size"}, "clean_face's_top_atoms'_binding_energies_in_r²SCAN_eV": ["O bonded to 2 H and Zr, 0.0 Å deep: 537.91", "O bonded to H and Zr, 0.3 Å deep: 535.85", "O bonded to H and 2 Zr, 1.0 Å deep: 536.10", "O bonded to 3 Zr, 1.7 Å deep: 534.25", "O bonded to 4 Zr, 3.2 Å deep: 534.93", "O bonded to 3 Zr, 2.3 Å deep: 534.16"], "structure": {"about": "In Å, with z along the outward normal. The atoms with lines are numbered, and the rest of the species and the slab's nearest atoms follow.", "cell_ang": [[11.97, 0.0, 0.0], [-4.981, 11.115, 0.0], [0.0, 0.0, 25.0]], "atoms": ["Ga1 0.00 0.00 0.00", "C2 1.08 1.55 0.49", "O3 -1.51 0.57 -1.07", "C -0.74 -1.47 1.07", "H -1.44 -1.11 1.83", "H 0.04 -2.03 1.57", "H -1.29 -2.18 0.43", "H 0.64 2.08 1.34", "H 2.09 1.25 0.77", "H 1.13 2.24 -0.35", "H -2.23 -0.03 -0.84", "O 1.10 -0.93 -1.37", "Zr -1.81 0.78 -3.24", "H 2.01 -1.01 -1.05", "O 0.41 3.95 -2.10", "H 0.23 -2.88 -1.62", "O -3.10 -0.90 -2.64", "H 0.91 4.67 -1.67", "O 0.23 1.33 -3.28", "O -0.67 -1.09 -3.37", "O -2.28 2.86 -2.82", "O -0.30 -3.56 -2.07", "O 3.24 2.85 -2.65", "H -3.85 2.86 -0.89", "Zr 1.47 2.91 -3.73"]}, "run_times": ["the ground state of a slab in VASP, in PBEsol and then r²SCAN and then HSE06, with its answer to a field (152 atoms): 3,584 s on 16 vCPUs (AMD EPYC).", "a core hole of a slab in VASP, in PBEsol and then r²SCAN and then HSE06, 3 runs (152 atoms): 2,257 to 2,311 s each on 16 vCPUs (AMD EPYC)."]}